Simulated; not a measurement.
{"material": "Mo₃Ga on Ge(110)", "family": "metallic compounds on silicon and germanium", "design": {"semiconductor": "Ge", "face": "(110)", "contact": "Mo3Ga"}, "name": "Mo₃Ga on Ge(110)", "semiconductor": "Ge", "semiconductor_face": "(110)", "contact": "Mo3Ga", "contact_structure": "relaxed from COD 4003990", "contact_space_group": "Pm-3n", "spin": "none, so any magnetic order is left out", "terminating_element": null, "segregated_element": null, "method": "Periodic cells of alternating semiconductor and contact, each with two interfaces and its own orientation of the contact, which takes the strain. The learned potential PET-MAD chose each cell's endings and arrangement. Our DFT code then relaxed all but the semiconductor's middle in r²SCAN (PAW, 480 eV). A barrier joins r²SCAN's Fermi level to the bulk's HSE06 band edges through the electrostatic potential in that middle, with spin–orbit coupling in the valence edge. It and the interface energy are means of the cell's two interfaces. The interface energy is against the bulk semiconductor and the strained contact, whose strain energy is the learned potential's, at the chemical potentials given, which are in the middle of any range that is left free, and against the pure element for any added atoms. That with no reservoir has each cell at the potentials that favour it least, of those that the two crystals allow. A relaxation has settled once its forces are under 0.12 eV/Å and the next step promises under 0.03 eV, or once they are under 0.35 eV/Å and two steps have gained under 0.03 eV.", "check_against_measurements": {"summary": "This method failed its comparison with measurements on such contacts. Against published barriers of 12 compound contacts on Si and Ge, half of them sputtered nitrides and most with one reading, it was 0.30 eV off (root mean square). The difference between two contacts was 0.36 eV off, which is worse than the 0.26 eV of predicting none, and had the right sign in only 7 of 18 pairs that differ by 0.2 eV or more. Three of the nitrides, including the worst miss, had an amorphous layer at the interface, which the calculation lacks, but it fails without them too. SiGe and interface energies are unchecked. So these values are this method's, and aren't known to be a real contact's.", "properties": {}}, "known_limit": "In the comparison with measurements, six of the seven contacts on Ge whose electron barriers were calculated under 0.35 eV measure 0.49 to 0.60 eV. So a low calculated electron barrier on Ge, or a high one for holes, is probably not a real contact's.", "notes": ["with one cell, the barrier is that of the arrangement found, and another search could give a different one", "every interface is clean and at 0 K; the search lets the outer 3 to 4 Å of each crystal mix, which for a reactive metal can take up most or all of the contact, as that may be only 11 Å thick", "the search is short and can miss the lowest arrangement, and the barriers have no image lowering or band bending", "the k-mesh is shifted to leave out the zone's centre, so states at a band's very edge aren't sampled; a negative barrier means that the Fermi level lies in the band, and its size is rough", "VASP supplied the band edges' small steps from the k-mesh to the true extrema, and the spin–orbit shift"], "electron_barrier_eV": 0.53, "hole_barrier_eV": 0.13, "hse06_band_gap_eV": 0.65, "interface_energy_J_per_m2": 1.36, "interface_energy_with_no_reservoir_J_per_m2": 1.48, "values_are": "means over the cells", "cells_without_a_result": 0, "barrier_standard_error_eV": 0.14, "barrier_standard_error_is": "from the 0.14 eV by which such a contact's cells usually scatter", "chemical_potentials_against_the_elements_eV": {"Ge": 0.0, "Mo": -0.13, "Ga": -0.38}, "cells": [{"contact_face": "(110)", "contact_strains_percent": [-0.5, -0.5], "area_angstrom2": 68.3, "formula": "Ga15Ge86Mo53", "electron_barrier_eV": 0.53, "hole_barrier_eV": 0.13, "interface_energy_J_per_m2": 1.36, "k_mesh": [4, 4, 1], "largest_force_eV_per_angstrom": 0.062, "relaxation_settled": true, "thickest_mixed_layer_angstrom": 1.1, "contact_atoms": 68, "contact_atoms_over_3.6_angstrom_from_the_semiconductors": 41, "structure_from_the_learned_potential": {"lattice_angstrom": [[4.013, 5.676, 0.0], [-8.027, 5.676, 0.0], [1.719, -1.503, 43.201]], "species": ["Ga", "Ga", "Ga", "Ga", "Mo", "Mo", "Mo", "Mo", "Mo", "Mo", "Mo", "Mo", "Mo", "Mo", "Mo", "Mo", "Ge", "Ge", "Ge", "Ge", "Ge", "Mo", "Ge", "Ge", "Ge", "Ge", "Ge", "Ge", "Ge", "Ge", "Ge", "Ge", "Ge", "Ge", "Ge", "Ge", "Ge", "Ge", "Ge", "Ge", "Ge", "Ge", "Ge", "Ge", "Ge", "Ge", "Ge", "Ge", "Ge", "Ge", "Ge", "Ge", "Ge", "Ge", "Ge", "Ge", "Ge", "Ge", "Ge", "Ge", "Ge", "Ge", "Ge", "Ge", "Ge", "Ge", "Ge", "Ge", "Ge", "Ge", "Ge", "Ge", "Ge", "Ge", "Ge", "Ge", "Ge", "Ge", "Ge", "Ge", "Ge", "Ge", "Ge", "Ge", "Ge", "Ge", "Ge", "Ge", "Ge", "Ge", "Ge", "Ge", "Ge", "Ge", "Ge", "Ge", "Ge", "Ge", "Ge", "Ge", "Ge", "Ge", "Mo", "Mo", "Mo", "Mo", "Ga", "Ga", "Ga", "Ge", "Mo", "Mo", "Mo", "Mo", "Mo", "Mo", "Mo", "Mo", "Mo", "Mo", "Mo", "Mo", "Ga", "Ga", "Ga", "Ga", "Mo", "Mo", "Mo", "Mo", "Mo", "Mo", "Mo", "Mo", "Mo", "Mo", "Mo", "Mo", "Ga", "Ga", "Ga", "Ga", "Mo", "Mo", "Mo", "Mo", "Mo", "Mo", "Mo", "Mo", "Mo", "Mo", "Mo", "Mo"], "cartesian_positions_angstrom": [[-5.801, 7.68, -17.198], [-1.76, 9.119, -17.198], [-1.791, 4.81, -17.179], [2.227, 6.269, -17.166], [-7.279, 5.586, -16.34], [-3.265, 2.734, -16.341], [-4.279, 5.558, -16.322], [-0.322, 2.664, -16.301], [-1.824, 6.943, -15.52], [2.252, 4.138, -15.511], [-3.778, 8.425, -15.507], [0.194, 5.507, -15.473], [-6.219, 7.069, -14.567], [-5.296, 4.115, -14.572], [-1.43, 1.114, -14.412], [-2.258, 4.203, -14.427], [0.167, 7.691, -13.902], [0.203, 3.259, -13.835], [-3.67, 10.582, -13.812], [-3.863, 6.371, -13.736], [-1.292, 5.87, -12.806], [-2.223, 8.247, -12.744], [1.442, 5.168, -12.67], [-1.792, 2.565, -12.22], [-5.857, 7.985, -12.172], [-4.14, 4.106, -12.104], [-4.044, 9.577, -11.562], [-2.03, 7.271, -10.275], [-0.018, 5.728, -10.226], [-3.929, 5.639, -10.063], [-2.015, 1.472, -9.98], [-6.039, 6.928, -9.966], [3.943, 5.628, -9.872], [0.025, 4.327, -8.121], [-1.996, 8.464, -8.082], [1.977, 2.81, -8.043], [-4.025, 4.255, -8.032], [-1.984, 2.904, -8.0], [-4.018, 9.858, -7.936], [-2.007, 7.095, -6.02], [-6.02, 7.095, -6.02], [2.007, 7.095, -6.02], [-4.013, 5.676, -6.02], [-8.027, 5.676, -6.02], [0.0, 5.676, -6.02], [-4.013, 4.257, -4.013], [-4.013, 9.932, -4.013], [0.0, 4.257, -4.013], [-2.007, 8.514, -4.013], [-6.02, 8.514, -4.013], [-2.007, 2.838, -4.013], [-2.007, 7.095, -2.007], [-6.02, 7.095, -2.007], [2.007, 7.095, -2.007], [-4.013, 5.676, -2.007], [-8.027, 5.676, -2.007], [0.0, 5.676, -2.007], [-4.013, 4.257, 0.0], [-4.013, 9.932, 0.0], [0.0, 4.257, 0.0], [-2.007, 8.514, 0.0], [-6.02, 8.514, 0.0], [-2.007, 2.838, 0.0], [-2.007, 7.095, 2.007], [-6.02, 7.095, 2.007], [2.007, 7.095, 2.007], [-4.013, 5.676, 2.007], [-8.027, 5.676, 2.007], [0.0, 5.676, 2.007], [-4.013, 4.257, 4.013], [-4.013, 9.932, 4.013], [0.0, 4.257, 4.013], [-2.007, 8.514, 4.013], [-6.02, 8.514, 4.013], [-2.007, 2.838, 4.013], [-2.007, 7.095, 6.02], [-6.02, 7.095, 6.02], [2.007, 7.095, 6.02], [-4.013, 5.676, 6.02], [-8.027, 5.676, 6.02], [0.0, 5.676, 6.02], [2.027, 2.875, 7.966], [-0.012, 4.254, 8.027], [-2.026, 8.517, 8.028], [-4.013, 4.245, 8.052], [-4.005, 9.982, 8.071], [-2.012, 2.807, 8.076], [-5.988, 7.12, 9.93], [-0.038, 5.722, 10.002], [-2.058, 7.096, 10.03], [-4.019, 5.62, 10.101], [2.015, 7.082, 10.131], [-7.991, 5.685, 10.144], [2.109, 3.086, 11.755], [-0.053, 4.221, 11.944], [-2.061, 8.523, 12.026], [-4.05, 4.293, 12.254], [-2.032, 2.716, 12.245], [-3.941, 10.138, 12.338], [-6.052, 6.888, 13.202], [-2.408, 6.898, 13.941], [-0.037, 5.522, 14.031], [-3.43, 2.687, 14.535], [-4.544, 5.354, 14.56], [-0.66, 2.454, 14.586], [-7.554, 5.616, 14.705], [-2.106, 9.06, 15.482], [1.982, 6.116, 15.504], [-2.087, 4.695, 15.532], [-6.031, 7.677, 15.628], [-0.569, 6.916, 16.298], [0.398, 4.019, 16.318], [-3.567, 6.865, 16.362], [-4.561, 9.763, 16.405], [-2.086, 2.592, 17.209], [-4.093, 4.022, 17.237], [-6.069, 5.475, 17.263], [-0.059, 1.224, 17.271], [-5.576, 8.314, 18.174], [-1.578, 5.457, 18.091], [-2.557, 8.322, 18.104], [1.442, 5.474, 18.095], [-4.074, 10.442, 19.006], [-0.071, 7.573, 18.973], [-4.062, 6.181, 18.991], [-0.068, 3.354, 18.976], [-5.577, 4.04, 19.87], [-1.58, 1.206, 19.864], [-6.586, 6.886, 19.882], [-2.575, 4.044, 19.853], [-2.069, 6.888, 20.742], [1.94, 4.048, 20.753], [-4.075, 8.306, 20.756], [-0.064, 5.465, 20.743], [-7.593, 5.464, 21.636], [-3.576, 2.628, 21.617], [-4.579, 5.469, 21.623], [-0.566, 2.627, 21.622], [-6.082, 7.599, 22.519], [-2.069, 4.761, 22.493], [-2.069, 9.015, 22.506], [1.939, 6.174, 22.512], [-3.576, 6.886, 23.377], [0.431, 4.045, 23.376], [-4.58, 9.722, 23.389], [-0.564, 6.891, 23.369], [-4.074, 4.055, 24.248], [-0.067, 1.204, 24.261], [-6.088, 5.464, 24.26], [-2.066, 2.634, 24.25], [-5.591, 8.305, 25.174], [-1.56, 5.474, 25.134], [-2.58, 8.306, 25.14], [1.438, 5.45, 25.158]]}, "structure_relaxed_in_r2scan": {"lattice_angstrom": [[4.013, 5.676, 0.0], [-8.027, 5.676, 0.0], [1.586, -1.466, 43.086]], "species": ["Ga", "Ga", "Ga", "Ga", "Mo", "Mo", "Mo", "Mo", "Mo", "Mo", "Mo", "Mo", "Mo", "Mo", "Mo", "Mo", "Ge", "Ge", "Ge", "Ge", "Ge", "Mo", "Ge", "Ge", "Ge", "Ge", "Ge", "Ge", "Ge", "Ge", "Ge", "Ge", "Ge", "Ge", "Ge", "Ge", "Ge", "Ge", "Ge", "Ge", "Ge", "Ge", "Ge", "Ge", "Ge", "Ge", "Ge", "Ge", "Ge", "Ge", "Ge", "Ge", "Ge", "Ge", "Ge", "Ge", "Ge", "Ge", "Ge", "Ge", "Ge", "Ge", "Ge", "Ge", "Ge", "Ge", "Ge", "Ge", "Ge", "Ge", "Ge", "Ge", "Ge", "Ge", "Ge", "Ge", "Ge", "Ge", "Ge", "Ge", "Ge", "Ge", "Ge", "Ge", "Ge", "Ge", "Ge", "Ge", "Ge", "Ge", "Ge", "Ge", "Ge", "Ge", "Ge", "Ge", "Ge", "Ge", "Ge", "Ge", "Ge", "Ge", "Mo", "Mo", "Mo", "Mo", "Ga", "Ga", "Ga", "Ge", "Mo", "Mo", "Mo", "Mo", "Mo", "Mo", "Mo", "Mo", "Mo", "Mo", "Mo", "Mo", "Ga", "Ga", "Ga", "Ga", "Mo", "Mo", "Mo", "Mo", "Mo", "Mo", "Mo", "Mo", "Mo", "Mo", "Mo", "Mo", "Ga", "Ga", "Ga", "Ga", "Mo", "Mo", "Mo", "Mo", "Mo", "Mo", "Mo", "Mo", "Mo", "Mo", "Mo", "Mo"], "cartesian_positions_angstrom": [[-5.681, 7.634, -17.155], [-1.624, 9.112, -17.164], [-1.642, 4.794, -17.148], [2.358, 6.246, -17.138], [-7.166, 5.542, -16.274], [-3.147, 2.713, -16.262], [-4.104, 5.553, -16.281], [-0.187, 2.647, -16.249], [-1.678, 6.948, -15.462], [2.366, 4.09, -15.464], [-3.647, 8.401, -15.463], [0.321, 5.478, -15.374], [-6.07, 7.035, -14.49], [-5.128, 4.126, -14.53], [-1.318, 1.145, -14.409], [-2.131, 4.235, -14.344], [0.295, 7.667, -13.82], [0.3, 3.22, -13.775], [-3.552, 10.56, -13.759], [-3.708, 6.359, -13.674], [-1.1, 5.825, -12.672], [-2.047, 8.22, -12.716], [1.86, 5.014, -12.754], [-1.784, 2.612, -12.199], [-5.754, 8.002, -12.125], [-4.13, 4.143, -12.009], [-3.859, 9.491, -11.5], [-2.026, 7.331, -10.21], [-0.122, 5.722, -10.198], [-3.916, 5.705, -10.026], [-2.044, 1.401, -10.02], [-6.048, 6.974, -9.939], [3.956, 5.615, -9.886], [-0.004, 4.294, -8.107], [-2.015, 8.511, -8.042], [1.967, 2.822, -8.016], [-4.02, 4.266, -8.028], [-2.009, 2.858, -8.022], [-4.04, 9.882, -7.924], [-2.007, 7.095, -6.02], [-6.02, 7.095, -6.02], [2.007, 7.095, -6.02], [-4.013, 5.676, -6.02], [-8.027, 5.676, -6.02], [0.0, 5.676, -6.02], [-4.013, 4.257, -4.013], [-4.013, 9.932, -4.013], [0.0, 4.257, -4.013], [-2.007, 8.514, -4.013], [-6.02, 8.514, -4.013], [-2.007, 2.838, -4.013], [-2.007, 7.095, -2.007], [-6.02, 7.095, -2.007], [2.007, 7.095, -2.007], [-4.013, 5.676, -2.007], [-8.027, 5.676, -2.007], [0.0, 5.676, -2.007], [-4.013, 4.257, 0.0], [-4.013, 9.932, 0.0], [0.0, 4.257, 0.0], [-2.007, 8.514, 0.0], [-6.02, 8.514, 0.0], [-2.007, 2.838, 0.0], [-2.007, 7.095, 2.007], [-6.02, 7.095, 2.007], [2.007, 7.095, 2.007], [-4.013, 5.676, 2.007], [-8.027, 5.676, 2.007], [0.0, 5.676, 2.007], [-4.013, 4.257, 4.013], [-4.013, 9.932, 4.013], [0.0, 4.257, 4.013], [-2.007, 8.514, 4.013], [-6.02, 8.514, 4.013], [-2.007, 2.838, 4.013], [-2.007, 7.095, 6.02], [-6.02, 7.095, 6.02], [2.007, 7.095, 6.02], [-4.013, 5.676, 6.02], [-8.027, 5.676, 6.02], [0.0, 5.676, 6.02], [2.022, 2.869, 7.961], [-0.011, 4.246, 8.014], [-2.03, 8.517, 8.015], [-4.017, 4.237, 8.036], [-4.006, 9.973, 8.064], [-2.013, 2.81, 8.063], [-6.004, 7.122, 9.928], [-0.035, 5.722, 9.97], [-2.048, 7.089, 10.01], [-4.021, 5.628, 10.061], [2.02, 7.078, 10.109], [-7.993, 5.668, 10.134], [2.11, 3.127, 11.744], [-0.09, 4.228, 11.917], [-2.034, 8.539, 11.987], [-4.044, 4.344, 12.209], [-2.051, 2.698, 12.21], [-3.921, 10.152, 12.345], [-6.105, 6.893, 13.133], [-2.394, 6.915, 13.892], [-0.027, 5.6, 13.957], [-3.492, 2.713, 14.44], [-4.535, 5.391, 14.528], [-0.568, 2.485, 14.478], [-7.529, 5.63, 14.692], [-2.097, 9.082, 15.39], [1.998, 6.158, 15.378], [-2.097, 4.687, 15.419], [-6.026, 7.713, 15.55], [-0.577, 6.938, 16.252], [0.381, 4.053, 16.253], [-3.56, 6.901, 16.306], [-4.535, 9.784, 16.339], [-2.079, 2.612, 17.126], [-4.096, 4.053, 17.161], [-6.063, 5.501, 17.208], [-0.046, 1.25, 17.21], [-5.579, 8.328, 18.095], [-1.583, 5.465, 18.023], [-2.537, 8.345, 18.046], [1.442, 5.508, 18.021], [-4.069, 10.458, 18.95], [-0.066, 7.594, 18.921], [-4.059, 6.203, 18.937], [-0.061, 3.372, 18.93], [-5.569, 4.074, 19.793], [-1.563, 1.229, 19.777], [-6.576, 6.91, 19.819], [-2.574, 4.053, 19.772], [-2.064, 6.901, 20.681], [1.947, 4.068, 20.684], [-4.065, 8.327, 20.689], [-0.06, 5.484, 20.682], [-7.583, 5.487, 21.575], [-3.564, 2.643, 21.564], [-4.579, 5.482, 21.565], [-0.559, 2.632, 21.568], [-6.074, 7.617, 22.458], [-2.065, 4.767, 22.427], [-2.064, 9.031, 22.438], [1.952, 6.191, 22.445], [-3.563, 6.897, 23.298], [0.442, 4.067, 23.287], [-4.572, 9.73, 23.305], [-0.562, 6.901, 23.283], [-4.072, 4.067, 24.182], [-0.065, 1.221, 24.194], [-6.08, 5.484, 24.194], [-2.058, 2.651, 24.194], [-5.573, 8.329, 25.101], [-1.552, 5.506, 25.072], [-2.574, 8.302, 25.068], [1.441, 5.478, 25.094]]}}], "notes_on_the_results": {"notes": ["the search could add or remove atoms at the chemical potentials given, as if from a reservoir, and the interface energy includes what that gained; had the two crystals been their only source, with pure elements left over, the same cells would give 1.48 J/m², or less if those elements reacted in turn"]}, "run_times": ["structure search with the learned potential PET-MAD (154 atoms): 676 s on 16 vCPUs (AMD EPYC).", "r²SCAN relaxation in our DFT code (154 atoms): 530 s on 16 vCPUs (AMD EPYC).", "r²SCAN single point in our DFT code (154 atoms): 771 s on 60 vCPUs (Intel Xeon)."]}